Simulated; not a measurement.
{"property": "capture of carriers at a defect's level", "host": "wurtzite GaN", "formula": "GaN", "space_group": "P6_3mc", "defect": "Fe on a site of Ga next to a vacancy of Ga", "symbol": "Fe_Ga–v_Ga", "level": "(+1/0)", "series": ["Capture at the levels of Fe_Ga–v_Ga in wurtzite GaN", "Capture at the (+1/0) level of Fe_Ga in wurtzite GaN, alone and with a neighbouring defect", "Capture at the (+1/0) level of v_Ga in wurtzite GaN, alone and with a neighbouring defect"], "method": "Every value is calculated by DFT, and not measured, in our plane-wave PAW DFT code. Each is under its method's name: the screened hybrid HSE06; DD-r²SCAN, which is r²SCAN with a share of 1/ε∞ = 0.184 of unscreened exact exchange; the middle-range hybrid HISS; or plain r²SCAN, whose gap is too narrow. The cell has 156 sites, on r²SCAN's lattice, with one mean-value k-point and smooth cutoffs centred on 480 eV (HSE06 and HISS) and 510 eV (DD-r²SCAN and r²SCAN). Each charge's start came from a search of many sites, shapes and spins in r²SCAN and HSE06, on an earlier build. HSE06 relaxed those starts. To find two states that a downhill path joins, one charge's structure is then given the other charge and relaxed. Each method relaxed both states at those spins, and followed each along the line through the minima, with closed shells kept unpolarised. Lower electronic states were searched for at both minima's structures, and not at the other points. The points take a looser SCF tolerance than the default, which moved a test's energy by under 0.2 meV. Where the carrier leaves its orbital on the defect, the difference of the two curves is extended as a straight line. Levels have Kumagai and Oba's correction (Phys. Rev. B 89, 195205), and count from that method's own band edges. The ions beyond the cell are added, as a second vibration that a point charge displaces, to the relaxation energies, Huang–Rhys factors, light, barriers and cross-sections. Cross-sections follow Alkauskas, Yan and Van de Walle (Phys. Rev. B 90, 075202), on each method's anharmonic curves. All take HSE06's electron–phonon coupling with the bands within 26 meV of the edge, uncorrected for the cell's charge, and a point charge's Sommerfeld factor at HSE06's harmonic mean mass. That analysis is by our own code. There is no spin–orbit coupling, dispersion term, vibrational entropy or narrowing of the gap by vibrations.", "lab_check": {"result": "This kind missed most of the marks that were set before it was compared with measurements. Only its levels passed. The figures are HSE06's, mostly for Si, Ge and GaN, and no gate oxide or silicon nitride was checked.", "levels": "Passed in HSE06 and DD-r²SCAN, and missed in the other two. 55 of 57 were found, and missed by 0.13 eV on average (10% of the gap), and by up to 0.67. DD-r²SCAN's missed by 0.13, HISS's by 0.18 and r²SCAN's by 0.28. Differences within a host missed by 0.14 eV, which is 90% of their mean size, though those over 0.2 eV had the right sign in 93% of pairs. The only three in oxides (Ga₂O₃ and ZnO) were all about 0.4 eV too shallow (34 to 71% of their depth). HSE06's gaps of GaN and AlN are 8% too narrow, and the other hybrids' 5 to 16% too wide. Oxides' gaps may be further off.", "relaxation_energies": "Missed. 20 were too large by 0.17 eV on average (53% of the measured mean), as an offset and not a factor, and the other hybrids' were larger still. In GaN about 0.07 eV of that comes from how the measured ones are defined. Changes within a host were good to 28%, and those over 0.1 eV had the right sign in 96% of pairs. Ten phonon energies were 37% too low, largely as they leave out the ions beyond the cell.", "light": "Missed. All 16 energies were too low, by 0.45 eV on average (17%; DD-r²SCAN's missed by 12% and HISS's by 11%) and by up to 1.3 in ZnO, though changes over 0.2 eV within a host all had the right sign. Ten widths in GaN were within 11% on average, but their order was unreliable.", "cross_sections": "Missed badly. 30 of 44 got a value. The 16 that release under three times their relaxation energy were off by a median factor of 10, and by up to 10⁵. The other 14 were off by a median factor of about 6,000, and by up to 10¹⁰ or more, nearly all too low, as were all 7 at attractive centres.", "barriers": "Missed. The cross-sections' own had a value for only 11, which missed by 0.02 eV on average, or as much as their size. Of the 16 classical barriers on the curves, 8 were under 0.1 eV, and the rest were 0.12 to 2.3 eV. So a high barrier or a small cross-section here doesn't show that the real capture is slow."}, "known_error": "A random sample, of 69 levels of 25 defects, was repeated in HSE06 in a cell about twice as large, at one k-point. In gaps over 2 eV the levels moved by 0.3% of the gap on average, the relaxation energies by 1.5% of their mean and the barriers by 5% of theirs. In narrower gaps those were 1.3%, 7% and 27%, the last mostly in a few cases. Cross-sections typically moved under twofold, but at worst by over 10⁵ (in Ge). By the later, fuller set of those repeats, about one in nine distances between the minima, and one in seven Huang–Rhys factors, moved by 10% or more. Searching 26 crossings in all coordinates changed their barriers by about 20% of their mean, and lowered 5 by over 0.1 eV. In a small cell, VASP's HSE06 repeated 172 sums of the two relaxation energies to 0.3% of their mean in the wider gaps, and to 0.5% in the narrower. In one more it ended in another electronic state, and was 55% higher. A barrier that rests on an extended curve is rough. Searching 61 defects again, with three times the random moves, found a lower state at 7 of their 183 stable charges (4%).", "definitions": "Q is the mass-weighted distance along the straight line from the higher charge's minimum (x = 0) to the lower's (x = 1). A charge's relaxation energy is its energy at the other's structure above its own minimum. Its phonon energy is from the cell's curvature along Q about that minimum, and its Huang–Rhys factor counts the phonons in its relaxation. A barrier on the curves is the least classical energy at which the two states meet, with the carrier at its band's edge. Tunnelling or a crossing off the line can make a real activation energy far lower, and a repulsive centre's field adds to it. Marcus's is (released − λ)²/4λ, for the mean relaxation energy λ, where the two are within twofold. A capture is inverted if it releases more than the final charge's relaxation energy. Light's energies are vertical ones, between the level and that band's edge. They're given where they lie in the gap and both charges keep the carrier on the defect, and don't show that it glows. A width is at half height, for a Gaussian. It takes one vibration along the line for all those in the cell, and so is narrower than they would give wherever soft and stiff ones both take part. A cross-section is for direct capture by many phonons alone, into one final structure, and is the coefficient over √(3kT/m), with the density-of-states mass. It leaves out capture through excited or hydrogen-like states, other vibrations, Auger capture and light, so a real one can be far larger. The carrier is taken to be in its band, though many oxides trap holes by themselves. A host's atom between the sites, with an empty site beside it, has sometimes just swung aside by about 1 Å, with its bonds whole. A small v is a vacancy.", "notes_with_values_in_HSE06_unless_they_name_another_method": ["Some of these results are doubtful; see the notes after them."], "band_gap_eV": {"HSE06": 3.21, "DD-r²SCAN": 3.69, "HISS": 4.06, "r²SCAN": 2.36}, "level_above_valence_band_eV": {"HSE06": 0.73, "DD-r²SCAN": 1.04, "HISS": 1.26, "r²SCAN": 0.17}, "distance_between_the_minima_u½Å": {"HSE06": 1.7, "DD-r²SCAN": 1.82, "HISS": 1.93, "r²SCAN": 1.22}, "longest_move_of_an_atom_Å": {"HSE06": 0.18, "DD-r²SCAN": 0.18, "HISS": 0.17, "r²SCAN": 0.09}, "part_of_each_relaxation_energy_from_ions_beyond_the_cell_eV": 0.14, "states": [{"charge": 1, "net_spin_μB": 3, "structure_in_HSE06": "One Fe lies on a 4-fold site of Ga, with 4 N at 1.86 to 1.96 Å. A 4-fold site of Ga is empty, 3.16 Å from the Fe.", "relaxation_energy_eV": {"HSE06": 0.5, "DD-r²SCAN": 0.58, "HISS": 0.71, "r²SCAN": 0.3}, "phonon_energy_meV": {"HSE06": 32, "DD-r²SCAN": 34, "HISS": 36, "r²SCAN": 30}, "Huang_Rhys_factor": {"HSE06": 12.0, "DD-r²SCAN": 15.0, "HISS": 17.0, "r²SCAN": 6.8}}, {"charge": 0, "net_spin_μB": 2, "structure_in_HSE06": "One Fe lies on a 4-fold site of Ga, with 4 N at 1.86 to 1.96 Å. A 4-fold site of Ga is empty, 3.17 Å from the Fe.", "relaxation_is_a_rough_one_from_an_extended_curve_in": "DD-r²SCAN and HISS", "relaxation_energy_eV": {"r²SCAN": 0.3}, "phonon_energy_meV": {"HSE06": 28, "DD-r²SCAN": 31, "HISS": 36, "r²SCAN": 30}, "Huang_Rhys_factor": {"HSE06": 9.2, "DD-r²SCAN": 13.0, "HISS": 16.0, "r²SCAN": 6.9}}], "electron_capture": {"reaction": "Fe_Ga–v_Ga(+1) + e⁻ → Fe_Ga–v_Ga(0)", "centre": "attractive", "energy_released_eV": {"HSE06": 2.48, "DD-r²SCAN": 2.65, "HISS": 2.79, "r²SCAN": 2.19}, "barrier_rests_on_an_extended_curve_in": "HSE06, DD-r²SCAN and HISS", "barrier_on_the_curves_eV": {"HSE06": "1.6 to over 2.5, by whether the extension is straight or follows the carrier's eigenvalue, whose 1.6 is usually the nearer", "DD-r²SCAN": "0.6 to over 2.5, by whether the extension is straight or follows the carrier's eigenvalue", "HISS": "1.4 to 2.0, by whether the extension is straight or follows the carrier's eigenvalue, whose 1.4 is usually the nearer", "r²SCAN": "over 2.5"}, "Marcus's_barrier_eV": {"HSE06": 2.5, "DD-r²SCAN": 2.09, "HISS": 1.66, "r²SCAN": "over 2.5"}, "emitted_light_eV": {"HSE06": 2.13, "r²SCAN": 1.89}, "its_width_at_0_K_eV": {"r²SCAN": 0.31}, "absorbed_light_that_frees_the_carrier_eV": {"HSE06": 2.98, "DD-r²SCAN": 3.23, "HISS": 3.5}, "no_cross_section": "No usable electron–phonon coupling was obtained."}, "hole_capture": {"reaction": "Fe_Ga–v_Ga(0) + h⁺ → Fe_Ga–v_Ga(+1)", "centre": "neutral", "energy_released_eV": {"HSE06": 0.73, "DD-r²SCAN": 1.04, "HISS": 1.26, "r²SCAN": 0.17}, "barrier_rests_on_an_extended_curve_in": "HSE06", "barrier_on_the_curves_eV": {"HSE06": 0.02, "DD-r²SCAN": 0.09, "r²SCAN": 0.01}, "Marcus's_barrier_eV": {"HSE06": 0.06, "DD-r²SCAN": 0.12, "HISS": 0.13, "r²SCAN": 0.01}, "emitted_light_eV": {"HSE06": 0.24, "DD-r²SCAN": 0.46, "HISS": 0.55}, "its_width_at_0_K_eV": {"HISS": 0.43}, "absorbed_light_that_frees_the_carrier_eV": {"HSE06": 1.08, "r²SCAN": 0.48}, "no_cross_section": "No usable electron–phonon coupling was obtained."}, "agreement_between_methods": {"the_level_lies": {"in the gap's lower half": "HSE06, DD-r²SCAN, HISS and r²SCAN"}, "the_electron's_capture_is": {"inverted": "HSE06, DD-r²SCAN, HISS and r²SCAN"}, "the_hole's_capture_is": {"inverted": "HSE06, DD-r²SCAN and HISS", "not inverted": "r²SCAN"}, "range_of_λ_among_the_hybrids_as_percent_of_its_mean": 46}, "atoms_in_HSE06": {"orbital_that_takes_the_carrier": "By Löwdin's projections at x = 0.5 and one k-point, which can make like atoms differ, it has 79% on N5 (mostly p), and 3% on the half of the atoms that is furthest from the defect.", "bonds_and_near_distances_that_change_most_Å_from_+1_to_0": ["N6–N5 3.592 → 3.434", "N7–N5 3.592 → 3.435", "N1–N5 3.596 → 3.441", "Ga1–N5 1.939 → 1.888", "Ga3–N5 1.939 → 1.888", "Ga2–N5 1.939 → 1.888", "Ga3–N10 1.950 → 1.983", "Ga2–N9 1.950 → 1.982", "Ga1–N8 1.950 → 1.982"], "shortest_distances_between_a_vacancy's_neighbours_Å": ["N–N 3.59 → 3.43 (3.18 in the perfect crystal)", "N–N 3.59 → 3.44 (3.18 in the perfect crystal)", "N–N 3.60 → 3.44 (3.18 in the perfect crystal)", "N–N 3.60 → 3.57 (3.18 in the perfect crystal)", "N–N 3.60 → 3.57 (3.18 in the perfect crystal)", "N–N 3.61 → 3.58 (3.18 in the perfect crystal)"], "columns": "atom | place at x = 0, in Å from the defect's middle | move to x = 1, in Å | moments at x = 0 and 1, in μB | Bader charges likewise", "nearest_atoms": ["Fe1 | 0.00 -0.91 -1.29 | 0.00 0.00 0.00 | 3.87 3.90 | 1.62 1.61", "N1 | 0.00 -1.16 0.55 | 0.00 0.01 0.01 | -0.48 -0.45 | -1.23 -1.25", "N2 | 0.00 0.93 -1.95 | 0.00 0.00 0.00 | 0.12 0.13 | -1.65 -1.65", "N3 | -1.60 -1.84 -1.93 | 0.00 0.00 0.00 | 0.14 0.14 | -1.65 -1.66", "N4 | 1.60 -1.84 -1.93 | 0.00 0.00 0.00 | 0.14 0.14 | -1.65 -1.66", "N5 | 0.00 0.91 3.50 | 0.00 0.00 -0.17 | 0.74 -0.24 | -1.22 -1.55", "N6 | 1.81 1.95 0.57 | -0.02 -0.01 0.01 | -0.77 -0.71 | -1.21 -1.25", "N7 | -1.81 1.95 0.57 | 0.01 -0.01 0.01 | -0.77 -0.72 | -1.21 -1.24", "Ga1 | 0.00 -0.99 3.90 | 0.00 0.09 -0.04 | 0.02 -0.01 | 1.70 1.69", "Ga2 | 1.64 1.86 3.90 | -0.08 -0.04 -0.04 | 0.02 -0.01 | 1.70 1.69", "Ga3 | -1.64 1.86 3.90 | 0.08 -0.04 -0.04 | 0.02 -0.01 | 1.70 1.69", "N8 | 0.00 -0.94 5.84 | 0.00 0.00 -0.01 | 0.04 -0.01 | -1.67 -1.68", "N9 | 1.60 1.83 5.85 | 0.00 0.00 -0.01 | 0.04 -0.01 | -1.67 -1.69", "N10 | -1.60 1.83 5.85 | 0.00 0.00 -0.01 | 0.04 -0.01 | -1.67 -1.69"]}, "curves_in_HSE06": {"columns": "x | Q in u½Å | the cell's energy in eV above its own minimum, of Fe_Ga–v_Ga(+1) | of Fe_Ga–v_Ga(0). Brackets mark a point that the curve leaves out, as one charge's electrons are changing their state there or before it, and a dash one that wasn't obtained.", "points": ["-2.68 | -4.58 | 2.593 | (3.364)", "-1.96 | -3.35 | 1.397 | (2.061)", "-1.28 | -2.19 | 0.600 | (1.146)", "-0.62 | -1.07 | 0.142 | (0.545)", "0.00 | 0.00 | 0.000 | (0.210)", "0.25 | 0.43 | 0.022 | 0.124", "0.50 | 0.85 | 0.089 | 0.059", "0.75 | 1.28 | 0.200 | 0.016", "1.00 | 1.70 | 0.352 | 0.000", "1.76 | 3.00 | (1.030) | 0.172", "2.40 | 4.09 | (1.558) | 0.614", "3.08 | 5.26 | – | 1.403", "3.81 | 6.49 | – | 2.599"]}, "host_crystal": {"primitive_cell_Å": ["3.1839 0.0000 0.0000", "-1.5920 2.7574 0.0000", "0.0000 0.0000 5.1846"], "supercell_matrix": [[3, -1, 1], [-2, -3, 2], [1, -2, -2]], "nearest_image_Å": 12.6, "means_over_directions_in_r²SCAN": {"optical_permittivity": 5.43, "static_permittivity": 9.95, "mean_longitudinal_optical_phonon_meV": 91}, "masses_of_one_band_and_valley_in_HSE06": {"electron": {"density_of_states": 0.2, "harmonic_mean": 0.2}, "hole": {"density_of_states": 1.4, "harmonic_mean": 0.51}}}, "notes_on_the_results": {"notes_with_values_in_HSE06_unless_they_name_another_method": ["In the search for starts Fe_Ga–v_Ga(+1) had another spin within 0.1 eV, so its spin is undecided.", "Fe_Ga–v_Ga(+1) has opposed moments, and may be a broken-symmetry stand-in for its true spin state.", "In the search for starts Fe_Ga–v_Ga(0) had another spin within 0.1 eV, so its spin is undecided.", "Fe_Ga–v_Ga(0) has opposed moments, and may be a broken-symmetry stand-in for its true spin state.", "In HSE06, DD-r²SCAN and HISS Fe_Ga–v_Ga(0) changes its electronic state on the way to the conduction band, probably as its remaining hole hops to the carrier's atom. Its curve is extended from before that change."]}, "run_times": ["HSE06 relaxation and search for lower electronic states in our DFT code, 3 runs (155 atoms): 31 to 43 s each on one H100.", "HSE06 in our DFT code: both charges' relaxations, the points of both curves, and the searches for lower electronic states (155 atoms): 236 s on one H100.", "HSE06 relaxation of the perfect supercell, and band edges in the primitive cell, in our DFT code (156 atoms): 19 s on one H200.", "HSE06 electron–phonon couplings with the band edges in our DFT code (155 atoms): 90 s on one H100.", "DD-r²SCAN in our DFT code: both charges' relaxations, the points of both curves, and the searches for lower electronic states (155 atoms): 272 s on one H100.", "DD-r²SCAN relaxation of the perfect supercell, and band edges in the primitive cell, in our DFT code (156 atoms): 17 s on one H200.", "HISS in our DFT code: both charges' relaxations, the points of both curves, and the searches for lower electronic states (155 atoms): 301 s on one H100.", "HISS relaxation of the perfect supercell, and band edges in the primitive cell, in our DFT code (156 atoms): 28 s on one H200.", "r²SCAN in our DFT code: both charges' relaxations, the points of both curves, and the searches for lower electronic states (155 atoms): 799 s on 32 vCPUs (AMD EPYC).", "r²SCAN relaxation of the perfect supercell, and band edges in the primitive cell, in our DFT code (156 atoms): 12 s on one H200."]}